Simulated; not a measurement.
{"formula": "Nb5V5Si6", "space_group": "Pm", "property": "electric field gradients and quadrupole couplings", "method": {"name": "r²SCAN", "program": "dft", "known_error": "In our tests on 74 crystals, none a known magnet or with a U, 83 quadrupole couplings lay typically 10% from the measured ones, but small ones can be far off, and in four salts with nearly degenerate d orbitals Fe's Mössbauer splittings were mostly 1.6 to 3 times too large."}, "notes": ["The gradients are for atoms at rest. Vzz is the tensor's principal value of largest size. A coupling is the size of eQVzz/h, for the isotope's tabulated quadrupole moment Q (Stone, IAEA, INDC(NDS)-0833, 2021). A site's number counts its element's sites in the structure's order.", "The gradients are those of the magnetic state, whose order, uneven filling of the orbitals or slight distortion can give a site a gradient or an asymmetry that the structure's symmetry forbids. Where it makes a site's atoms differ, the largest is given. An NQR line leaves out the hyperfine field of that order, which would split it.", "The remaining notes are on the crystal's structure and ground state.", "r²SCAN can give a metal moments that are too large, or that the real one lacks, and can choose the wrong order."], "caution": "Some of these results are doubtful; see the notes after them.", "values": {"sites": {"Nb1": {"Vzz_1e21_V_per_m2": -2.99, "asymmetry": 0.33, "Vzz_axis": "towards a neighbouring Si", "isotope": "93Nb", "quadrupole_coupling_size_MHz": 23.1, "highest_NQR_line_MHz": 3.82}, "Nb2": {"Vzz_1e21_V_per_m2": -2.15, "asymmetry": 0.76, "Vzz_axis": "at 41° to its shortest bond (to Si)", "isotope": "93Nb", "quadrupole_coupling_size_MHz": 16.6, "highest_NQR_line_MHz": 2.64}, "Nb3": {"Vzz_1e21_V_per_m2": 2.39, "asymmetry": 0.81, "Vzz_axis": "at 52° to its shortest bond (to Si)", "isotope": "93Nb", "quadrupole_coupling_size_MHz": 18.5, "highest_NQR_line_MHz": 2.91}, "Nb4": {"Vzz_1e21_V_per_m2": 3.6, "asymmetry": 0.32, "Vzz_axis": "at 37° to its shortest bond (to Si)", "isotope": "93Nb", "quadrupole_coupling_size_MHz": 27.9, "highest_NQR_line_MHz": 4.61}, "Nb5": {"Vzz_1e21_V_per_m2": 4.38, "asymmetry": 0.57, "Vzz_axis": "along a (towards a neighbouring Si)", "isotope": "93Nb", "quadrupole_coupling_size_MHz": 33.9, "highest_NQR_line_MHz": 5.5}, "V1": {"Vzz_1e21_V_per_m2": -2.08, "asymmetry": 0.18, "isotope": "51V", "quadrupole_coupling_size_MHz": 2.62, "highest_NQR_line_MHz": 0.559}, "V2": {"Vzz_1e21_V_per_m2": -4.55, "asymmetry": 0.28, "isotope": "51V", "quadrupole_coupling_size_MHz": 5.72, "highest_NQR_line_MHz": 1.21}, "V3": {"Vzz_1e21_V_per_m2": -4.64, "asymmetry": 0.72, "isotope": "51V", "quadrupole_coupling_size_MHz": 5.84, "highest_NQR_line_MHz": 1.18}, "Si1": {"Vzz_1e21_V_per_m2": 3.1, "asymmetry": 0.55}, "Si2": {"Vzz_1e21_V_per_m2": 3.77, "asymmetry": 0.69}, "Si3": {"Vzz_1e21_V_per_m2": 4.28, "asymmetry": 0.24}, "Si4": {"Vzz_1e21_V_per_m2": 2.95, "asymmetry": 0.3}, "Si5": {"Vzz_1e21_V_per_m2": 3.12, "asymmetry": 0.62}, "Si6": {"Vzz_1e21_V_per_m2": 3.29, "asymmetry": 0.84}}}, "structure": {"cell": {"a": 7.21, "b": 4.944, "c": 7.399, "beta": 118.85}, "sites": [["Nb", "1a", 0, 0, 0], ["Nb", "1a", 0.2229, 0, 0.7549], ["Nb", "1a", 0.477, 0, 0.2559], ["Nb", "1b", 0.2211, 0.5, 0.2553], ["Nb", "1b", 0.4414, 0.5, 0.0037], ["V", "1b", 0.9652, 0.5, 0.7487], ["V", "2c", 0.5532, 0.2504, 0.6696], ["V", "2c", 0.8874, 0.2504, 0.3327], ["Si", "1a", 0.2213, 0, 0.4055], ["Si", "1a", 0.6314, 0, 0.0018], ["Si", "1a", 0.8206, 0, 0.6009], ["Si", "1b", 0.2143, 0.5, 0.6032], ["Si", "1b", 0.6301, 0.5, 0.4122], ["Si", "1b", 0.8151, 0.5, 0.9971]], "relaxed_in": "r²SCAN", "starting_structure": "a calculated one from the Alexandria database"}, "ground_state": {"method": "r²SCAN", "program": "dft", "energy_above_hull_meV_per_atom": 26, "magnetic_order": "ferromagnetic", "kind_of_order_is_decided_in_this_method": false}, "notes_on_the_results": {"notes": ["By Löwdin's projections, Nb1's d orbitals hold 4.39 electrons, and dxy + dx²−y² − (dxz + dyz)/2 − dz² is −0.04, with z along the axis of Vzz; Nb4's d orbitals hold 4.42 electrons, and dxy + dx²−y² − (dxz + dyz)/2 − dz² is +0.05, with z along the axis of Vzz; Nb5's d orbitals hold 4.36 electrons, and dxy + dx²−y² − (dxz + dyz)/2 − dz² is +0.09, with z along the axis of Vzz. These counts move charge from anions to cations, so they compare only between sites with like neighbours, and to about 0.03 electron. A positive imbalance makes Vzz more positive, but uneven p orbitals, which aren't counted, often outweigh it.", "At V1, V2, V3, Si1, Si2, Si3, Si4, Si5 and Si6, a coarser mesh of k-points may change the gradient by up to a quarter, or by 0.04 × 10²¹ V/m² where it is small.", "Where the asymmetry is near 1, Vzz's sign and axis say little.", "The remaining notes are on the crystal's structure and ground state.", "The crystal's relaxation began in space group Amm2 with 16 atoms in the primitive cell, and didn't keep that symmetry.", "The magnetic order is undecided, since the lowest states are too close to rank with confidence."]}, "run_times": {"this_property": ["r²SCAN single point with electric field gradients, 2 runs (32 atoms, spin-polarised): 3.2 min (126 k-points) and 5.8 min (216 k-points) on 16 vCPUs (AMD EPYC).", "r²SCAN single point (32 atoms, 216 k-points, spin-polarised): 8.3 min on 16 vCPUs (AMD EPYC).", "Together these used 4.6 vCPU-hours."]}}